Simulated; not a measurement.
{"formula": "Th3N4", "space_group": "R-3m", "property": "a structure, formation energy and energy above competing phases from up to four learned potentials", "method": {"name": "a look by learned potentials, starting from the crystal as relaxed in r²SCAN", "program": "UPET 0.3.1; MACE 0.3.16; ASE 3.30", "run_in": "the learned potential PET-MAD", "as_run": ["Learned potentials relaxed the crystal again, with its symmetry kept, so the structure and all values here come from their relaxations and not from DFT's. They give no moments and no gap. This is PET-MAD's structure."], "in_general": "Up to four learned potentials, and not DFT, relax the crystal, its elements and its likeliest competing phases: PET-MAD 1.6 and PET-OMATPES, which learned r²SCAN, and PET-OMat and MACE-MPA-0, which learned PBE. The first that suits it gives the values. None has dispersion or tells magnetic orders apart. For nine in ten dense, nonmagnetic crystals, volume was within 1% of r²SCAN's, and energy above competing phases within 25 meV per atom. ASE relaxes each structure, and our own scripts compare their energies. A gas is taken as a solid, with a fixed correction to r²SCAN's gas in the potentials that learned that functional."}, "notes": ["potential | learned from | space group | volume (Å³ per atom) | formation energy (eV per atom) | height above the lowest mixture (meV per atom) | height above the formula's lowest other listed structure (meV per atom)", "Fixed settings of the potentials' relaxations of a crystal and its competing phases, unless a run says otherwise: BFGS moves the atoms and the cell together, in steps of up to 0.15 Å, until the forces are under 0.003 eV/Å or ten energies in a row lie within 0.04 meV per atom. It stops after 300 steps, or fewer in a cell of over 20 atoms, and has then settled only if its energy moved by under 2 meV per atom in the last fifth of those steps."], "values": {"volume_in_a_learned_potential_at_its_own_relaxed_structure_in_Å³_per_atom": 16.64, "formation_energy_in_a_learned_potential_at_its_own_relaxed_structures_in_eV_per_atom": -1.84, "energy_above_competing_phases_in_a_learned_potential_at_its_own_relaxed_structures_in_meV_per_atom": 22}, "structure": {"cell": {"a": 3.874, "c": 27.468}, "sites": [["Th", "3a", 0, 0, 0], ["Th", "6c", 0, 0, 0.2219], ["N", "6c", 0, 0, 0.1325], ["N", "6c", 0, 0, 0.377]], "relaxed_in": "r²SCAN", "starting_structure": "a measured one from the Crystallography Open Database"}, "notes_on_the_results": {"notes": ["Learned potentials relaxed the crystal again, with its symmetry kept, so the structure and all values here come from their relaxations and not from DFT's. They give no moments and no gap. This is PET-MAD's structure.", "Relaxed Th₃N₄: space group R-3m, 7 atoms in the primitive cell, 16.64 Å³ per atom, 10.72 g/cm³", "{\"group\": \"R-3m\", \"cell\": {\"a\": 3.821, \"c\": 27.639}, \"sites\": [[\"Th\", \"3a\", 0, 0, 0], [\"Th\", \"6c\", 0, 0, 0.222], [\"N\", \"6c\", 0, 0, 0.1344], [\"N\", \"6c\", 0, 0, 0.3778]]}", "Neighbours: Th1 has 6 N at 2.53 Å and 12 Th (6 at 3.79 and 6 at 3.82 Å) [ThN₆ octahedron, angles 82 to 98°]. Th2 has 7 N (3 at 2.30, 1 at 2.42 and 3 at 2.88 Å) and 12 Th (3 at 3.77, 3 at 3.79 and 6 at 3.82 Å). N1 has 4 Th (3 at 2.30 and 1 at 2.42 Å). N2 has 6 Th (3 at 2.53 and 3 at 2.88 Å).", "PET-MAD | r²SCAN | R-3m | 16.64 | −1.840 | −138 | 22", "PET-OMATPES | r²SCAN | R-3m | 17.02 | −1.852 | −230 | −3", "PET-OMat | PBE | R-3m | 17.07 | −1.604 | −192 | −2", "MACE-MPA-0 | PBE | R-3m | 17.08 | −1.619 | −194 | −11", "Each potential's energies are on its own scale. It relaxed the elements too, and the listed phases that were likeliest to compete: 2 compounds of other formulas and one other structure of this formula. In PET-MAD the energy above these competing phases is 22 meV per atom, which is the height above the lowest other listed structure.", "In each potential, the lowest mixture is 71% Th₂N₃ (from the Materials Project, space group P-3m1) and 29% ThN (from the Materials Project, space group Fm-3m), by atoms. In each potential, the formula's lowest other listed structure is Th₃N₄ (structure by analogy, space group Pnma).", "The two that learned r²SCAN differ by over 40 meV per atom in a height, although their atoms are arranged alike, so at least one of them is far off here.", "Relaxing the crystal took 11 steps in PET-MAD, 11 steps in PET-OMATPES (from PET-MAD's result), 6 steps in PET-OMat and 10 steps in MACE-MPA-0."]}, "run_times": {"this_calculation": ["The learned potentials MACE-MPA-0, PET-MAD, PET-OMat and PET-OMATPES, relaxation in each, 8 runs: from 19 s (7 atoms) to 31 s (28 atoms) on 4 vCPUs, summing to 3.3 min."]}}